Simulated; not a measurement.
{"formula": "Hf3O3N2", "space_group": "Cmc2_1", "property": "piezoelectric response", "method": {"name": "r²SCAN, from the Berry phases and stresses of strained cells, the Born charges and the vibrations at Γ, at 0 K", "program": "dft", "known_error": "In our tests of r²SCAN on three crystals like wurtzite, d₃₃ was 2 to 20% from the measured one, and a soft crystal's coefficients, or those whose electrons' and atoms' parts largely cancel, can be much further off."}, "notes": ["The coefficients are the independent ones of one domain, in Voigt's notation, with x along a and y in the plane of a and b. e is for a held strain, and d for a free crystal. Both change sign in the inverted crystal.", "The values leave out spin–orbit coupling.", "The remaining notes are on the crystal's structure and ground state.", "The gap in r²SCAN is typically 20 to 30% too narrow, by our tests."], "caution": "Some of these results are doubtful; see the notes after them.", "structure": {"cell": {"a": 3.939, "b": 10.621, "c": 10.708}, "sites": [["Hf", "4a", 0, 0.1362, 0], ["Hf", "4a", 0, 0.1363, 0.3851], ["Hf", "4a", 0, 0.1847, 0.6949], ["O", "4a", 0, 0.0438, 0.5631], ["O", "4a", 0, 0.2455, 0.2066], ["O", "4a", 0, 0.309, 0.8646], ["N", "4a", 0, 0.0475, 0.8316], ["N", "4a", 0, 0.294, 0.5213]], "relaxed_in": "r²SCAN", "starting_structure": "a calculated one from the Alexandria database"}, "values": {"largest_longitudinal_e_C_per_m2": 0.87, "largest_longitudinal_d_pC_per_N": 2.9, "largest_shear_d_pC_per_N": 2.6, "size_of_hydrostatic_d_pC_per_N": 2.6, "largest_longitudinal_g_mV_m_per_N": 15.2, "largest_thickness_coupling_k2_percent": 1.3, "largest_shear_thickness_coupling_k2_percent": 0.6, "largest_clamped_film_e31f_C_per_m2": 0.18, "largest_harvesting_figure_GPa": 0.19, "e_C_per_m2": {"e15": -0.25, "e24": -0.11, "e31": -0.42, "e32": -0.12, "e33": -0.87}, "d_pC_per_N": {"d15": -2.6, "d24": -1.2, "d31": -0.5, "d32": 0.8, "d33": -2.9}, "elastic_constants_GPa": {"C11": 319, "C12": 159, "C13": 127, "C22": 347, "C23": 105, "C33": 306, "C44": 96.3, "C55": 95.9, "C66": 39.4}}, "ground_state": {"method": "r²SCAN", "program": "dft", "energy_above_hull_meV_per_atom": 89, "magnetic_order": "none"}, "notes_on_the_results": {"notes": ["The longitudinal e is largest in size along c, at −0.87 C/m². Of that, +0.10 comes from the electrons with the atoms held, and −0.97 from the atoms' shifts.", "A plate's most nearly longitudinal thickness vibration has a coupling k² of up to 1.3%, with the plate's normal along c. Along it, the static permittivity with the cell held is 21.2, and the stiffness against stretching is 306 GPa. A shear thickness vibration's k² is up to 0.6%, with the normal along a. Its motion is along (x, y, z) = (0.00, 0.00, 1.00), with an e of 0.25 C/m² in size and a stiffness at zero field of 95.9 GPa. The static permittivity along that normal is 12.6.", "In a film that its substrate holds in the plane, the transverse coefficient e₃₁,f, which is the charge on its faces for a stretch in the plane, is up to 0.18 C/m² in size, with the film's normal along c. With that normal, e₃₁,f is +0.18 C/m² for a stretch along (x, y, z) = (0.00, 1.00, 0.00), against −0.06 for one across that. Of the +0.18, −0.05 comes from the electrons with the atoms held, and +0.23 from the atoms' shifts, to which the vibration at 511 cm⁻¹ (65% N and 33% O, by kinetic energy) gives +0.33. The harvesting figure e₃₁,f²/ε is up to 0.19 GPa, with the normal along (x, y, z) = (0.00, 0.88, 0.48), where e₃₁,f is 0.17 C/m² in size and the film's relative permittivity is 16.6.", "In size, the largest longitudinal d is 2.9 pC/N, along c. The largest voltage coefficient g of a plate with electrodes on its faces, which is d over the free crystal's permittivity, both along its normal, is 15.2 mV m/N, along c. The largest shear coefficient of any cut is 2.6 pC/N in size, with the field along (x, y, z) = (0.00, 0.64, 0.77), and the shear in a plane that contains the field. The hydrostatic coefficient, which is the polarisation that an equal pressure on all sides gives, is 2.6 pC/N in size. For a field along the polar axis, in whichever sense gives the larger result, the least of the three principal strain coefficients is −0.8 pC/N. That is no further from zero than its error of 0.8 pC/N, so its sign isn't settled.", "The remaining notes are on the crystal's structure and ground state.", "The crystal lies 89 meV per atom above another structure of this formula, one from our own calculations in space group Cmc2_1 too but with its atoms arranged differently."]}, "run_times": {"this_property": ["r²SCAN DFPT Γ-point phonons, permittivity and Born charges with their ground state (16 atoms, 48 k-points, further k-points of its own for the field's response): 2.2 min on 16 vCPUs (Intel Xeon).", "r²SCAN single point with Berry-phase polarisation, 7 runs (16 atoms, 147 k-points): 70 s to 1.7 min each on 4 vCPUs (Intel Xeon), summing to 10 min.", "Together these used 76 vCPU-minutes."]}}